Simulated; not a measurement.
{"formula": "La3IrO7", "space_group": "Cmcm", "property": "lattice thermal conductivity", "of": {"temperature_K": 300}, "method": {"name": "harmonic phonons by finite displacements in r²SCAN", "program": "Our DFT code for the forces and phonopy 4.13 for the interpolation, with our own scripts for the force constants and sums", "known_error": "In our tests of r²SCAN, 11 of 136 crystals with a measured structure had an imaginary mode, and in 7 crystals whose lowest mode was at 20i to 73i cm⁻¹, VASP's lay within 9 cm⁻¹ of it."}, "notes": ["Its magnetic state has less symmetry than its space group, as has any distortion that comes with it, which can split modes, and where it makes two kinds of one named point, the softer is listed.", "Wavevectors q are in the reciprocal axes of the conventional cell.", "The values leave out spin–orbit coupling.", "The remaining notes are on the crystal's structure and ground state.", "The ground state's band edges weren't searched for again with spin–orbit coupling, so its gap with that may be too wide. The ground state's two gaps alone don't show whether spin–orbit coupling has inverted the bands.", "The magnetic orders were compared without spin–orbit coupling, which is strong on Ir, and can change which is lowest.", "r²SCAN can choose the wrong magnetic order, or give one to a crystal that really has none."], "caution": "Some of these results are doubtful; see the notes after them.", "values": {"conductivity_W_per_m_K": null}, "structure": {"cell": {"a": 11.264, "b": 7.446, "c": 7.608}, "sites": [["La", "4a", 0, 0, 0], ["La", "8g", 0.2208, 0.3156, 0.25], ["Ir", "4b", 0, 0.5, 0], ["O", "4c", 0, 0.4112, 0.25], ["O", "8g", 0.1299, 0.031, 0.25], ["O", "16h", 0.1249, 0.3199, 0.542]], "relaxed_in": "r²SCAN", "starting_structure": "a calculated one from the Materials Project"}, "ground_state": {"method": "r²SCAN", "program": "our DFT code", "energy_above_hull_meV_per_atom": 0, "magnetic_order": "antiferromagnetic"}, "notes_on_the_results": {"notes": ["No conductivity was calculated, since the Boltzmann equation needs every phonon to be real.", "There are imaginary modes at 8 of the 8 wavevectors that were calculated. The lowest calculated mode is 331i cm⁻¹ at q = (1/2, 1/2, 0). It has 89% of its kinetic energy on O and 11% on La. O moves furthest. So the crystal, as calculated, would distort at 0 K.", "In a magnet with a gap, an imaginary mode of over half the spectrum's highest frequency may mean that the electrons' calculated state is itself unstable, or nearly so, to another order of charges or orbitals. Its size may then be far off, and it needn't show that the real crystal distorts.", "The remaining notes are on the crystal's structure and ground state.", "Without a U, the gap in r²SCAN of a compound with moments on an open d shell can be several times too narrow.", "By the formula's charges, its Ir has four 5d electrons, and in an octahedron spin–orbit coupling usually leaves such an ion with no moment (J = 0). So the real crystal may well have no moments on Ir, and no order of them. In our tests K₂OsBr₆ and Ba₂YIrO₆ kept their moments even with the coupling, though both are really non-magnetic (Warzanowski et al., doi:10.1103/PhysRevB.108.125120, 2023; and Hammerath et al., arXiv:1707.06027, 2017)."]}, "run_times": {"this_property": ["Our DFT code, r²SCAN single point, 176 runs (spin-polarised): from 2.7 min (44 atoms, 64 k-points) to 33 min (88 atoms, 32 k-points) on 16 vCPUs, summing to 23 h.", "phonopy, phonon spectrum and thermal properties from given force constants (22 atoms): 3 s on 4 vCPUs (Intel Xeon).", "phonopy, phonon density of states from given force constants (22 atoms): 2 s on 4 vCPUs (Intel Xeon).", "Together these used 374 vCPU-hours."]}}